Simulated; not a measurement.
{"formula": "Ta6NiRh5", "space_group": "Immm", "property": "relaxed structure and formation energy", "method": {"name": "r²SCAN", "program": "dft", "known_error": "On alloys and other crystals with few anions or none in our tests, it missed measured formation enthalpies by 0.05 eV per atom and volumes by 1.5% on average. Its competing phases and elements may have used any of our builds. Put on one zero, their energies agreed within 0.13 meV per atom in nine of ten, but about one magnetic run in fifty ended in another state."}, "notes": ["A learned potential took the relaxation's first steps, and DFT finished it. No distortion of lower symmetry was looked for, except any that an order of spins or orbitals brings, so the crystal may be unstable against one.", "The values with spin–orbit coupling rest on a further run, with no atom moved. All the others leave it out.", "The hull is built from a list of measured and predicted phases of these elements, in the same method. Most of those were relaxed by a learned potential and then loosely by DFT, which in a few left the potential's cell as it was.", "In our tests the cohesive energies of 22 transition metals missed by 0.4 eV per atom on average, and a compound carries its elements' errors in proportion.", "The states at the Fermi level are averaged over about 0.1 eV.", "A label such as Ta1 counts that element's sites, in the structure's order.", "The formation energy is relative to bcc Ta, ferromagnetic fcc Ni and fcc Rh.", "Our list of phases has no other structure of this formula, so none was compared."], "values": {"formation_energy_eV_per_atom": -0.442, "energy_above_hull_meV_per_atom": 45, "cohesive_energy_eV_per_atom": 7.07, "band_gap_eV": 0.0, "states_at_fermi_level_per_eV_per_atom": 0.72, "unenhanced_sommerfeld_coefficient_mJ_per_K2_per_mol_of_atoms": 1.7, "density_g_per_cm3": 14.95, "volume_Å3_per_atom": 15.35, "magnetic_order": "none", "formation_energy_with_spin_orbit_eV_per_atom": -0.444, "band_gap_with_spin_orbit_eV": 0.0, "states_at_fermi_level_with_spin_orbit_per_eV_per_atom": 0.72, "dimensions_of_bonding": 3, "is_polar": false, "nearest_neighbours_Å": {"Ta–Rh": 2.72, "Ta–Ni": 2.75}, "neighbours": {"Ta1": "6 Rh (2 at 2.72, 2 at 2.79 and 2 at 2.80 Å), 2 Ni at 2.75 Å and 4 Ta at 2.82 Å [cuboctahedron]", "Ta2": "1 Ni at 2.75 Å, 7 Rh at 2.76 to 2.82 Å and 4 Ta (2 at 2.82 and 2 at 2.85 Å) [cuboctahedron]", "Ni": "8 Ta at 2.75 Å and 4 Rh at 2.80 Å [cuboctahedron]", "Rh1": "8 Ta (4 at 2.77 and 4 at 2.79 Å) and 4 Rh at 2.83 Å [cuboctahedron]", "Rh2": "8 Ta (2 at 2.72, 4 at 2.76 and 2 at 2.82 Å), 2 Ni at 2.80 Å and 2 Rh at 2.85 Å [cuboctahedron]", "Rh3": "8 Ta (2 at 2.77, 4 at 2.78 and 2 at 2.80 Å) and 4 Rh (2 at 2.83 and 2 at 2.85 Å) [cuboctahedron]"}, "lowest_mixture_of_other_formulas": [{"formula": "TaRh2", "space_group": "I4_1/amd", "share_of_atoms": 0.467, "formation_energy_eV_per_atom": -0.633, "structure_is_from": "our own calculations"}, {"formula": "Ta3Rh", "space_group": "Pm-3n", "share_of_atoms": 0.422, "formation_energy_eV_per_atom": -0.364, "structure_is_by_analogy": true}, {"formula": "TaNi3", "space_group": "I4/mmm", "share_of_atoms": 0.111, "formation_energy_eV_per_atom": -0.341, "structure_is_from": "the Materials Project"}], "energy_above_that_mixture_meV_per_atom": 45}, "structure": {"cell": {"a": 4, "b": 7.678, "c": 11.998}, "sites": [["Ta", "4g", 0, 0.2465, 0], ["Ta", "8l", 0, 0.2516, 0.3345], ["Ni", "2b", 0, 0.5, 0.5], ["Rh", "2c", 0.5, 0.5, 0], ["Rh", "4i", 0, 0, 0.163], ["Rh", "4j", 0.5, 0, 0.3326]], "relaxed_in": "r²SCAN", "before_relaxation": {"source": "a calculated one from the Alexandria database", "space_group": "Immm", "cell": {"a": 4.007, "b": 7.74, "c": 12.191}, "sites": [["Ta", "4g", 0, 0.2464, 0], ["Ta", "8l", 0, 0.2518, 0.3346], ["Ni", "2b", 0, 0.5, 0.5], ["Rh", "2c", 0.5, 0.5, 0], ["Rh", "4i", 0, 0, 0.1634], ["Rh", "4j", 0.5, 0, 0.3327]]}}, "notes_on_the_results": {"notes": ["No lower state came from starting with parallel or opposed spins."]}, "run_times": {"relaxation_and_ground_state": ["The learned potential PET-OMat, first guess at the structure, which DFT may not use (12 atoms): 7 s on 4 vCPUs (Intel Xeon).", "r²SCAN single point, 9 runs (12 atoms): from 12 s (189 k-points, light settings) to 34 s (189 k-points, spin-polarised, light settings) on 4 vCPUs (AMD EPYC), summing to 3.2 min.", "r²SCAN single point, 3 runs: from 10 s (12 atoms, 540 k-points) to 24 s (24 atoms, 144 k-points, spin-polarised, light settings) on 16 vCPUs (AMD EPYC), summing to 51 s.", "r²SCAN relaxation, 2 runs (12 atoms): 13 s (189 k-points, 5 steps) and 14 s (540 k-points, 4 steps) on 16 vCPUs (AMD EPYC).", "r²SCAN single point with band energies (12 atoms, 288 k-points, bands at 192 k-points): 14 s on 16 vCPUs (AMD EPYC).", "r²SCAN single point with density of states (12 atoms, 128 k-points, 1,024-point k-mesh for the density of states): 12 s on 16 vCPUs (AMD EPYC).", "r²SCAN+SOC single point with density of states (12 atoms, 128 k-points, 1,024-point k-mesh for the density of states): 43 s on 16 vCPUs (AMD EPYC).", "Together these used 53 vCPU-minutes."]}}